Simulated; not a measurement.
{"material": "SrGeO₃/LaAl₀.₂₅Ga₀.₇₅O₃ on SrGeO₃(001)", "family": "junctions of perovskite oxides", "design": {"substrate": "SrGeO3", "face": "001", "first": "SrGeO3", "second": "LaAl0.25Ga0.75O3"}, "junction": "SrGeO₃/LaAl₀.₂₅Ga₀.₇₅O₃ on SrGeO₃(001)", "structure": "perovskite", "substrate": "SrGeO₃", "face": "(001)", "method": {"program": "dft", "version": "0.2.0 for most permittivities and relaxations of superlattices", "settings": "PAW at 520 eV. Each layer is relaxed in r²SCAN as a strained bulk crystal. Its band edges are those of a dielectric-dependent hybrid, which is PBE0 with its share of exact exchange set once to the inverse of the layer's electronic permittivity in r²SCAN. r²SCAN adds the shifts from a finer k-mesh and from spin–orbit coupling. The potentials at the atoms of an r²SCAN superlattice line up the two layers, whose middles are held while the interfaces relax, and the barriers are the mean of its two interfaces'."}, "check_against_measurements": {"summary": "The barrier for holes was compared with five measured junctions (Schafranek et al., 2011; Treske et al., 2015; Baniecki et al., 2017; Kim et al., 2019; Hoffmann et al., 2026), which are too few for a verdict. Two of the five are photoemission values that their authors think 0.3 and 0.4 eV too small, and two more junctions were left out since laboratories disagree. Its mean error was 0.58 eV in a value, more than the measured values' mean size of 0.34 eV, and 0.43 eV in a change between two junctions, which beats predicting no change (0.73 eV) only through one of the five. Two barriers calculated as 1.1 eV were measured as 0.16 and 0.30 eV, and one calculated as −0.54 eV as 0.15 eV. HSE06, which hadn't been chosen beforehand, did better on the same five, with 0.37 eV in a value and 0.16 eV in a change. The barrier for electrons did worse than predicting no change, with a mean error of 1.2 eV on six junctions, whose values were derived from valence offsets and gaps, or from tunnelling fits that their authors call underestimates (Kim et al., 2017 and 2019; Cho et al., 2021). Alloys and the gaps are unchecked.", "properties": {"barrier for holes": {"bar": "missed, with too few cases, an error in a change of 0.43 eV, against a bar of 0.35 and 0.73 for predicting no change, and an error in a value of 0.58 eV, against a bar of 0.17", "least_change_taken_as_resolved": "0.75 eV"}}, "failed": {"barrier for electrons": "an error in a change of 0.83 eV, against a bar of 0.13 and 0.27 for predicting no change"}}, "warnings": "An alloy is one small ordered cell, the interfaces are undoped, and the atoms don't vibrate. Whether a layer could be grown, or would relax its strain, separate or take another structure, is untested. Each bulk layer keeps a centre of inversion, so a ferroelectric is calculated unpolarised. The superlattice's free planes can polarise. In five junctions with a titanate, barring their moves in the plane changed the r²SCAN line-up by up to 0.05 eV. Relaxed in the DFT code's r²SCAN, eleven alloys' lattice constants lay from 0.1% below to 0.8% above the interpolated ones, so an alloy's strains can be out by that much. Two B cations in equal amounts are in rock-salt order, whose gap may be far from a random alloy's. The layers share an AO plane at one interface and a BO₂ plane at the other, and the barriers are the mean of the two. Those planes leave no charge even where the cations' valences differ, so any electron gas is left out.", "definitions": "The barrier for electrons is the second layer's conduction edge less the first's, and that for holes is the first's valence edge less the second's. Of the four methods, the last is the result, and the only one that the check against measurements speaks of. The substrate only sets the lattice in the plane. Strain is positive under tension, against a lattice that in an alloy is interpolated linearly between calculated ones.", "barriers_from_the_first_layer_into_the_second_eV": {"r²SCAN": {"electrons": 3.096, "holes": 0.044}, "HSE06": {"electrons": 3.058, "holes": -0.047}, "dielectric-dependent hybrid": {"electrons": 3.069, "holes": -0.135}, "that hybrid with spin–orbit coupling": {"electrons": 3.071, "holes": -0.133}}, "calculated_alignment": "staggered (type II)", "layers": [{"material": "SrGeO₃", "is_an_ordered_model_of_an_alloy": false, "strains_along_the_cell_vectors_in_the_plane_percent": [0.0, 0.0], "principal_strains_in_the_plane_percent": [0.0, 0.0], "strain_along_the_growth_percent": -0.01, "mean_bonds_A": {"Ge–O": 1.902}, "mean_B_O_B_angles_degrees": {"in the plane": 178.7, "across the plane": 178.1}, "electronic_permittivity_r2scan": 4.28, "share_of_exact_exchange": 0.234, "orbitals_of_the_edges_r2scan": {"valence": {"O 2p": 1.0}, "conduction": {"O 2s": 0.234, "O 2p": 0.018, "Ge 4s": 0.746}}, "gap_eV": {"r²SCAN": 0.971, "HSE06": 2.027, "dielectric-dependent hybrid": 2.573, "that hybrid with spin–orbit coupling": 2.571}, "structure_before_relaxing_A": {"symbols": ["O", "O", "O", "O", "O", "O", "O", "O", "O", "O", "O", "O", "Ge", "Ge", "Ge", "Ge", "Sr", "Sr", "Sr", "Sr"], "cell": [[5.378, 0.0, 0.0], [0.0, 5.378, 0.0], [0.0, 0.0, 7.606]], "positions": [[1.21005, 1.47895, -0.190141], [3.89905, 1.21005, 0.190141], [1.47895, 4.16795, -0.190141], [4.16795, 3.89905, 0.190141], [0.268913, 0.0, 1.9015], [2.420087, 2.689, 1.9015], [1.21005, 1.47895, 3.993141], [3.89905, 1.21005, 3.612859], [1.47895, 4.16795, 3.993141], [4.16795, 3.89905, 3.612859], [-0.268913, 0.0, 5.7045], [2.957913, 2.689, 5.7045], [0.0, 0.0, 0.0], [2.689, 2.689, 0.0], [0.0, 0.0, 3.803], [2.689, 2.689, 3.803], [2.689, 0.0, 1.9015], [0.0, 2.689, 1.9015], [2.689, 0.0, 5.7045], [0.0, 2.689, 5.7045]]}, "structure_after_relaxing_A": {"symbols": ["O", "O", "O", "O", "O", "O", "O", "O", "O", "O", "O", "O", "Ge", "Ge", "Ge", "Ge", "Sr", "Sr", "Sr", "Sr"], "cell": [[5.378, 0.0, 0.0], [0.0, 5.378, 0.0], [0.0, 0.0, 7.605393]], "positions": [[1.344279, 1.344725, 7.583852], [4.033279, 1.344275, 0.021541], [1.344721, 4.033725, 7.583852], [4.033721, 4.033275, 0.021541], [0.03072, 0.0, 1.901348], [2.65828, 2.689, 1.901348], [1.344279, 1.344725, 3.824237], [4.033279, 1.344275, 3.781156], [1.344721, 4.033725, 3.824237], [4.033721, 4.033275, 3.781156], [5.34728, -0.0, 5.704045], [2.71972, 2.689, 5.704045], [-0.0, 0.0, 0.0], [2.689, 2.689, 0.0], [0.0, 0.0, 3.802696], [2.689, 2.689, 3.802696], [2.6895, -5.5e-05, 1.901348], [-0.0005, 2.688945, 1.901348], [2.6885, 5.5e-05, 5.704045], [0.0005, 2.689055, 5.704045]]}}, {"material": "LaAl₀.₂₅Ga₀.₇₅O₃", "is_an_ordered_model_of_an_alloy": true, "strains_along_the_cell_vectors_in_the_plane_percent": [-1.72, -1.72], "principal_strains_in_the_plane_percent": [-1.72, -1.72], "strain_along_the_growth_percent": 1.64, "mean_bonds_A": {"Al–O": 1.902, "Ga–O": 1.961}, "mean_B_O_B_angles_degrees": {"in the plane": 159.9, "across the plane": 169.7}, "electronic_permittivity_r2scan": 4.57, "share_of_exact_exchange": 0.219, "orbitals_of_the_edges_r2scan": {"valence": {"O 2p": 0.942, "La 5p": 0.014, "La 5d": 0.027, "La 4f": 0.012}, "conduction": {"O 2s": 0.048, "O 2p": 0.044, "La 5d": 0.856, "La 4f": 0.053}}, "gap_eV": {"r²SCAN": 4.111, "HSE06": 5.037, "dielectric-dependent hybrid": 5.508, "that hybrid with spin–orbit coupling": 5.509}, "structure_before_relaxing_A": {"symbols": ["O", "O", "O", "O", "O", "O", "O", "O", "O", "O", "O", "O", "Al", "Ga", "Ga", "Ga", "La", "La", "La", "La"], "cell": [[5.378, 0.0, 0.0], [0.0, 5.378, 0.0], [0.0, 0.0, 7.819879]], "positions": [[1.21005, 1.47895, -0.195486], [3.89905, 1.21005, 0.195486], [1.47895, 4.16795, -0.195486], [4.16795, 3.89905, 0.195486], [0.268915, 0.0, 1.95497], [2.420085, 2.689, 1.95497], [1.21005, 1.47895, 4.105426], [3.89905, 1.21005, 3.714453], [1.47895, 4.16795, 4.105426], [4.16795, 3.89905, 3.714453], [-0.268915, 0.0, 5.864909], [2.957915, 2.689, 5.864909], [0.0, 0.0, 0.0], [2.689, 2.689, 0.0], [0.0, 0.0, 3.909939], [2.689, 2.689, 3.909939], [2.689, 0.0, 1.95497], [0.0, 2.689, 1.95497], [2.689, 0.0, 5.864909], [0.0, 2.689, 5.864909]]}, "structure_after_relaxing_A": {"symbols": ["O", "O", "O", "O", "O", "O", "O", "O", "O", "O", "O", "O", "Al", "Ga", "Ga", "Ga", "La", "La", "La", "La"], "cell": [[5.378, 0.0, 0.0], [0.0, 5.378, 0.0], [-0.002745, 0.068426, 7.865904]], "positions": [[1.506289, 1.196031, 7.738985], [4.250511, 1.510904, 0.116841], [1.124744, 3.935521, 7.749064], [3.868966, 4.250395, 0.126919], [0.17572, 0.018388, 1.920422], [2.509266, 2.703716, 1.959004], [1.088871, 1.63059, 4.058689], [3.781144, 1.122726, 3.810426], [1.594111, 4.3237, 4.055479], [4.286384, 3.815836, 3.807215], [5.199535, 0.050037, 5.945483], [2.865989, 2.74271, 5.9069], [0.0, -0.0, -0.0], [2.689, 2.689, 0.0], [-0.001372, 0.034213, 3.932952], [2.687628, 2.723213, 3.932952], [2.679438, 0.010083, 1.946637], [0.002309, 2.69948, 1.945558], [2.695817, 0.058342, 5.919268], [-0.005054, 2.746946, 5.920346]]}}], "superlattice": {"thicknesses_A": {"LaAl₀.₂₅Ga₀.₇₅O₃": 21.6, "SrGeO₃": 24.7}, "atoms_held": [1, 3, 6, 8, 11, 14, 17, 20, 23, 26, 29, 31, 34, 36, 39, 42, 45, 48, 51, 53, 56, 59, 63, 66, 70, 73, 76, 79, 82, 85, 89, 92, 95, 98, 102, 105, 108, 111, 115, 118], "structure_before_relaxing_A": {"symbols": ["O", "O", "O", "O", "O", "O", "O", "O", "O", "O", "O", "O", "O", "O", "O", "O", "O", "O", "O", "O", "O", "O", "O", "O", "O", "O", "O", "O", "O", "O", "O", "O", "O", "Al", "Al", "Al", "Ga", "Ga", "Ga", "Ga", "Ga", "Ga", "Ga", "Ga", "La", "La", "La", "La", "La", "La", "La", "La", "La", "La", "La", "O", "O", "O", "O", "O", "O", "O", "O", "O", "O", "O", "O", "O", "O", "O", "O", "O", "O", "O", "O", "O", "O", "O", "O", "O", "O", "O", "O", "O", "O", "O", "O", "O", "O", "O", "O", "O", "O", "O", "Ge", "Ge", "Ge", "Ge", "Ge", "Ge", "Ge", "Ge", "Ge", "Ge", "Ge", "Ge", "Ge", "Sr", "Sr", "Sr", "Sr", "Sr", "Sr", "Sr", "Sr", "Sr", "Sr", "Sr", "Sr", "Sr"], "cell": [[5.378, 0.0, 0.0], [0.0, 5.378, 0.0], [-0.007549, 0.188172, 46.348763]], "positions": [[1.501485, 1.315777, 46.221844], [1.506289, 1.196031, 7.738985], [1.503544, 1.264457, 15.604889], [4.247766, 1.57933, 7.982745], [4.245021, 1.647756, 15.848649], [1.11994, 4.055267, 46.231923], [1.124744, 3.935521, 7.749064], [1.121999, 4.003947, 15.614968], [3.866221, 4.318821, 7.992823], [3.863476, 4.387247, 15.858727], [0.17572, 0.018388, 1.920422], [0.172975, 0.086814, 9.786326], [0.17023, 0.15524, 17.65223], [2.509266, 2.703716, 1.959004], [2.506521, 2.772142, 9.824908], [2.503776, 2.840568, 17.690812], [1.088871, 1.63059, 4.058689], [1.086126, 1.699016, 11.924593], [1.083381, 1.767442, 19.790497], [3.781144, 1.122726, 3.810426], [3.778399, 1.191152, 11.67633], [3.775654, 1.259578, 19.542234], [1.594111, 4.3237, 4.055479], [1.591366, 4.392126, 11.921383], [1.588621, 4.460552, 19.787287], [4.286384, 3.815836, 3.807215], [4.283639, 3.884262, 11.673119], [4.280894, 3.952688, 19.539023], [5.199535, 0.050037, 5.945483], [5.19679, 0.118463, 13.811387], [2.865989, 2.74271, 5.9069], [2.863244, 2.811136, 13.772804], [2.860499, 2.879562, 21.638708], [-0.0, 0.0, -0.0], [5.375255, 0.068426, 7.865904], [5.37251, 0.136852, 15.731808], [2.686255, 2.757426, 7.865904], [2.68351, 2.825852, 15.731808], [5.376628, 0.034213, 3.932952], [5.373883, 0.102639, 11.798856], [5.371138, 0.171065, 19.66476], [2.687628, 2.723213, 3.932952], [2.684883, 2.791639, 11.798856], [2.682138, 2.860065, 19.66476], [2.679438, 0.010083, 1.946637], [2.676693, 0.078509, 9.812541], [2.673948, 0.146935, 17.678445], [0.002309, 2.69948, 1.945558], [-0.000436, 2.767906, 9.811462], [5.374819, 2.836332, 17.677366], [2.695817, 0.058342, 5.919268], [2.693072, 0.126768, 13.785172], [5.372946, 2.746946, 5.920346], [5.370201, 2.815372, 13.78625], [5.367456, 2.883798, 21.652154], [1.33673, 1.532896, 23.511043], [1.33673, 1.532896, 31.116436], [1.33673, 1.532896, 38.721829], [4.02573, 1.532447, 23.554125], [4.02573, 1.532446, 31.159518], [4.02573, 1.532447, 38.764911], [4.033279, 1.344275, 0.021541], [1.337172, 4.221896, 23.511043], [1.337172, 4.221896, 31.116436], [1.337172, 4.221897, 38.721829], [4.026172, 4.221446, 23.554125], [4.026172, 4.221446, 31.159518], [4.026172, 4.221446, 38.764911], [4.033721, 4.033275, 0.021541], [0.023171, 0.188172, 25.433932], [0.023171, 0.188172, 33.039325], [0.023171, 0.188172, 40.644718], [2.650731, 2.877172, 25.433932], [2.650731, 2.877172, 33.039325], [2.650731, 2.877172, 40.644718], [1.33673, 1.532896, 27.356821], [1.33673, 1.532896, 34.962214], [1.33673, 1.532896, 42.567607], [4.02573, 1.532446, 27.31374], [4.02573, 1.532446, 34.919133], [4.02573, 1.532446, 42.524526], [1.337172, 4.221896, 27.356821], [1.337172, 4.221896, 34.962214], [1.337172, 4.221896, 42.567607], [4.026172, 4.221446, 27.31374], [4.026172, 4.221446, 34.919133], [4.026172, 4.221446, 42.524526], [5.339731, 0.188172, 21.631236], [5.339731, 0.188172, 29.236629], [5.339731, 0.188172, 36.842022], [5.339731, 0.188172, 44.447415], [2.712171, 2.877172, 29.236629], [2.712171, 2.877172, 36.842022], [2.712171, 2.877172, 44.447415], [5.370451, 0.188172, 23.532584], [5.370451, 0.188172, 31.137977], [5.370451, 0.188172, 38.74337], [2.681451, 2.877172, 23.532584], [2.681451, 2.877172, 31.137977], [2.681451, 2.877172, 38.74337], [2.689, 2.689, 0.0], [5.370451, 0.188172, 27.33528], [5.370451, 0.188172, 34.940673], [5.370451, 0.188172, 42.546066], [2.681451, 2.877172, 27.33528], [2.681451, 2.877172, 34.940673], [2.681451, 2.877172, 42.546066], [2.681951, 0.188116, 25.433932], [2.681951, 0.188116, 33.039325], [2.681951, 0.188116, 40.644718], [5.369951, 2.877117, 25.433932], [5.369951, 2.877117, 33.039325], [5.369951, 2.877117, 40.644718], [2.680951, 0.188227, 21.631236], [2.680951, 0.188227, 29.236629], [2.680951, 0.188227, 36.842022], [2.680951, 0.188227, 44.447415], [5.370951, 2.877227, 29.236629], [5.370951, 2.877227, 36.842022], [-0.007049, 2.877227, 44.447415]]}, "structure_after_relaxing_A": {"symbols": ["O", "O", "O", "O", "O", "O", "O", "O", "O", "O", "O", "O", "O", "O", "O", "O", "O", "O", "O", "O", "O", "O", "O", "O", "O", "O", "O", "O", "O", "O", "O", "O", "O", "Al", "Al", "Al", "Ga", "Ga", "Ga", "Ga", "Ga", "Ga", "Ga", "Ga", "La", "La", "La", "La", "La", "La", "La", "La", "La", "La", "La", "O", "O", "O", "O", "O", "O", "O", "O", "O", "O", "O", "O", "O", "O", "O", "O", "O", "O", "O", "O", "O", "O", "O", "O", "O", "O", "O", "O", "O", "O", "O", "O", "O", "O", "O", "O", "O", "O", "O", "Ge", "Ge", "Ge", "Ge", "Ge", "Ge", "Ge", "Ge", "Ge", "Ge", "Ge", "Ge", "Ge", "Sr", "Sr", "Sr", "Sr", "Sr", "Sr", "Sr", "Sr", "Sr", "Sr", "Sr", "Sr", "Sr"], "cell": [[5.378, 0.0, 0.0], [0.0, 5.378, 0.0], [-0.007549, 0.188172, 46.348763]], "positions": [[1.422803, 1.479242, 46.376237], [1.506289, 1.196031, 7.738985], [1.512143, 1.254563, 15.610264], [4.247766, 1.57933, 7.982745], [4.261456, 1.665125, 15.82155], [1.26841, 4.147395, 46.378135], [1.124744, 3.935521, 7.749064], [1.11172, 3.99631, 15.620487], [3.866221, 4.318821, 7.992823], [3.846375, 4.403848, 15.84424], [0.095661, 0.028745, 1.914773], [0.172975, 0.086814, 9.786326], [0.131345, 0.154077, 17.63235], [2.586642, 2.712136, 1.921399], [2.506521, 2.772142, 9.824908], [2.540298, 2.819681, 17.67186], [1.088264, 1.636484, 4.015397], [1.086126, 1.699016, 11.924593], [1.090906, 1.747589, 19.737705], [3.763325, 1.115012, 3.834285], [3.778399, 1.191152, 11.67633], [3.822193, 1.301407, 19.545717], [1.597104, 4.322919, 4.013593], [1.591366, 4.392126, 11.921383], [1.541038, 4.403589, 19.68337], [4.29445, 3.802265, 3.831873], [4.283639, 3.884262, 11.673119], [4.254656, 3.964897, 19.582395], [5.216184, 0.054171, 5.938509], [5.19679, 0.118463, 13.811387], [2.846321, 2.746699, 5.906949], [2.863244, 2.811136, 13.772804], [2.774665, 2.870033, 21.694322], [0.007696, 0.01113, -0.011356], [5.375255, 0.068426, 7.865904], [5.366546, 0.139962, 15.723497], [2.686255, 2.757426, 7.865904], [2.686775, 2.826302, 15.726167], [5.367646, 0.034221, 3.921818], [5.373883, 0.102639, 11.798856], [5.376468, 0.164213, 19.620924], [2.694307, 2.723432, 3.938667], [2.684883, 2.791639, 11.798856], [2.671372, 2.852213, 19.643573], [2.676644, 0.011148, 1.930663], [2.676693, 0.078509, 9.812541], [2.671691, 0.154695, 17.681112], [-0.001718, 2.698067, 1.930637], [-0.000436, 2.767906, 9.811462], [5.374638, 2.845278, 17.67185], [2.692626, 0.050896, 5.918007], [2.693072, 0.126768, 13.785172], [5.374804, 2.740169, 5.919088], [5.370201, 2.815372, 13.78625], [5.365845, 2.876426, 21.568002], [1.41835, 1.447104, 23.486961], [1.33673, 1.532896, 31.116436], [1.349182, 1.521754, 38.718217], [4.13982, 1.638288, 23.58017], [4.02573, 1.532446, 31.159518], [4.038623, 1.547349, 38.770243], [4.088599, 1.437474, 0.134851], [1.230028, 4.102993, 23.482291], [1.337172, 4.221896, 31.116436], [1.323696, 4.211495, 38.718832], [3.940016, 4.30017, 23.60848], [4.026172, 4.221446, 31.159518], [4.013426, 4.236821, 38.770822], [3.952152, 4.104652, 0.136561], [0.056197, 0.188415, 25.447434], [0.023171, 0.188172, 33.039325], [0.034171, 0.193164, 40.658106], [2.62209, 2.866248, 25.449792], [2.650731, 2.877172, 33.039325], [2.638431, 2.88052, 40.644297], [1.311019, 1.558105, 27.383351], [1.33673, 1.532896, 34.962214], [1.316377, 1.56735, 42.592787], [4.000571, 1.504871, 27.311636], [4.02573, 1.532446, 34.919133], [3.995738, 1.51707, 42.522303], [1.365301, 4.248266, 27.376161], [1.337172, 4.221896, 34.962214], [1.364845, 4.247959, 42.591444], [4.051664, 4.195914, 27.308788], [4.026172, 4.221446, 34.919133], [4.047302, 4.198256, 42.520542], [5.296147, 0.163789, 21.696921], [5.331535, 0.185686, 29.24075], [5.339731, 0.188172, 36.842022], [5.316029, 0.196706, 44.450231], [2.721428, 2.878174, 29.240509], [2.712171, 2.877172, 36.842022], [2.743032, 2.889086, 44.458111], [5.363317, 0.182258, 23.548655], [5.370451, 0.188172, 31.137977], [5.371498, 0.190564, 38.752765], [2.68837, 2.871117, 23.551405], [2.681451, 2.877172, 31.137977], [2.679988, 2.879418, 38.747245], [2.678037, 2.70141, -0.005196], [5.373595, 0.187795, 27.347668], [5.370451, 0.188172, 34.940673], [5.366222, 0.195031, 42.579795], [2.679725, 2.876011, 27.34794], [2.681451, 2.877172, 34.940673], [2.683844, 2.884436, 42.545623], [2.681089, 0.190612, 25.457006], [2.681951, 0.188116, 33.039325], [2.68102, 0.192197, 40.651497], [5.372284, 2.879496, 25.464174], [5.369951, 2.877117, 33.039325], [5.370089, 2.88106, 40.65148], [2.675978, 0.184044, 21.576419], [2.682494, 0.188815, 29.248166], [2.680951, 0.188227, 36.842022], [2.679434, 0.196753, 44.445599], [5.369957, 2.878142, 29.248916], [5.370951, 2.877227, 36.842022], [-0.00486, 2.884525, 44.445515]]}}, "run_times": ["r²SCAN relaxation of a strained layer in the DFT code, 4 runs (20 atoms): 30 to 99 s each on 16 vCPUs (AMD EPYC, Intel Xeon).", "r²SCAN bands and permittivity of a strained layer in the DFT code, 2 runs (20 atoms): 44 to 192 s each on 16 vCPUs (AMD EPYC, Intel Xeon).", "r²SCAN, HSE06, dielectric-dependent hybrid and spin–orbit levels of a strained layer in the DFT code, 2 runs (20 atoms): 86 to 212 s each on 16 vCPUs (AMD EPYC, Intel Xeon).", "r²SCAN relaxation of the superlattice (120 atoms): 150 s on 16 vCPUs (AMD EPYC)."]}